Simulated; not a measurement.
{"formula": "Tl3(SO4)F", "space_group": "P-43m", "property": "electric field gradients and quadrupole couplings", "method": {"name": "r²SCAN", "program": "dft", "known_error": "In our tests on 74 crystals, 83 quadrupole couplings of various elements lay typically 10% from the measured ones, and within 25% four times in five, though small ones can be far off."}, "notes": ["The gradients are for atoms at rest. Vzz is the tensor's principal value of largest size. A coupling is the size of eQVzz/h, for the isotope's tabulated quadrupole moment Q (Stone, IAEA, INDC(NDS)-0833, 2021).", "Spin–orbit coupling is left out, which can move the gradients at and beside Tl. In our tests it moved some heavy elements' by next to nothing, and Bi's in Bi₂Se₃ by over half.", "We haven't compared a gradient at Tl with measurement, so the known error doesn't cover it.", "The remaining notes are on the crystal's structure and ground state.", "The gap in r²SCAN is typically 20 to 30% too narrow, by our tests.", "With spin–orbit coupling a gap in r²SCAN is usually too narrow, so it needn't be nearer the real one than the gap without."], "values": {"sites": {"Tl": {"Vzz_1e21_V_per_m2": -4.28, "asymmetry": 0.0}, "S": {"Vzz_1e21_V_per_m2": 0.0}, "O": {"Vzz_1e21_V_per_m2": 13.3, "asymmetry": 0.0, "Vzz_axis": "along ⟨111⟩ (towards a neighbouring S)", "isotope": "17O", "quadrupole_coupling_size_MHz": 8.25, "highest_NQR_line_MHz": 2.48}, "F": {"Vzz_1e21_V_per_m2": 0.0}}}, "structure": {"cell": {"a": 5.583}, "sites": [["Tl", "3c", 0, 0.5, 0.5], ["S", "1a", 0, 0, 0], ["O", "4e", 0.1538, 0.1538, 0.1538], ["F", "1b", 0.5, 0.5, 0.5]], "relaxed_in": "r²SCAN", "starting_structure": "a calculated one, made by putting other elements into a structure from the Materials Project or the Crystallography Open Database and relaxing it with the learned potential PET-OMat"}, "ground_state": {"method": "r²SCAN", "program": "dft", "energy_above_hull_meV_per_atom": 34, "magnetic_order": "none"}, "notes_on_the_results": {"notes": ["Among the atoms of O, Vzz lies along 4 different directions.", "By Löwdin's projections, O's p orbital along the axis of Vzz holds 1.43 electrons, and the two across it 1.77 each on average. These counts move charge from anions to cations, so they compare only between sites with like neighbours, and to about 0.03 electron. In our tests such counts followed large changes of a gradient, but not always those of about 10%."]}, "run_times": {"this_property": ["r²SCAN single point with electric field gradients (9 atoms, 256 k-points): 13 s on 4 vCPUs (Intel Xeon).", "r²SCAN single point (9 atoms, 256 k-points): 14 s on 4 vCPUs (Intel Xeon).", "Together these used 1.8 vCPU-minutes."]}}